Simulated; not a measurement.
{"formula": "SrFeTeO6", "space_group": "C2", "property": "relaxed structure and formation energy", "method": {"name": "r²SCAN", "program": "dft", "known_error": "On oxides and halides in our tests, it missed measured formation enthalpies by 0.07 eV per atom and volumes by 1% on average. Its competing phases and elements may have used any of our builds. Put on one zero, their energies agreed within 0.13 meV per atom in nine of ten, but about one magnetic run in fifty ended in another state."}, "notes": ["A learned potential took the relaxation's first steps, and DFT finished it. No distortion of lower symmetry was looked for, except any that an order of spins or orbitals brings, so the crystal may be unstable against one.", "The values with spin–orbit coupling rest on a further run, with no atom moved and the spins started along c. All the others leave it out.", "The hull is built from a list of measured and predicted phases of these elements, in the same method. Most of those were relaxed by a learned potential and then loosely by DFT, which in a few left the potential's cell as it was.", "In our tests the cohesive energies of 22 transition metals missed by 0.4 eV per atom on average, and a compound carries its elements' errors in proportion.", "A label such as O1 counts that element's sites, in the structure's order.", "Its gap is called direct or indirect in the zone of the magnetic cell, which is twice as large as the crystal's primitive cell and folds its bands.", "r²SCAN can choose the wrong magnetic order, or give one to a crystal that really has none."], "caution": "Some of these results are doubtful; see the notes after them.", "values": {"formation_energy_eV_per_atom": -1.798, "energy_above_hull_meV_per_atom": 0, "cohesive_energy_eV_per_atom": 4.66, "band_gap_eV": 0.87, "gap_is_direct": false, "least_direct_gap_eV": 1.0, "density_g_per_cm3": 4.96, "volume_Å3_per_atom": 13.67, "magnetic_order": "antiferromagnetic", "kind_of_order_is_decided_in_this_method": true, "net_moment_μB_per_formula_unit": 0.0, "formation_energy_with_spin_orbit_eV_per_atom": -1.79, "band_gap_with_spin_orbit_eV": 0.86, "dimensions_of_bonding": 3, "is_polar": true, "nearest_neighbours_Å": {"Fe–O": 1.86, "Te–O": 1.89, "Sr–O": 2.52}, "neighbours": {"Sr": "6 O (2 at 2.52, 2 at 2.54 and 2 at 2.55 Å) [SrO₆ octahedron, angles 82 to 103°; 2 more O at 3.43 Å]", "Fe": "6 O (2 at 1.86, 2 at 1.88 and 2 at 2.09 Å) [FeO₆ octahedron, uneven bonds, angles 79 to 98°]", "Te": "6 O (2 at 1.89 and 4 at 1.95 Å) [TeO₆ octahedron, angles 77 to 103°]", "O1": "1 Fe at 1.86 Å, 1 Te at 1.95 Å (Fe–O–Te 101°) and 1 Sr at 2.55 Å", "O2": "1 Te at 1.89 Å, 1 Fe at 2.09 Å (Te–O–Fe 97°) and 1 Sr at 2.52 Å", "O3": "1 Fe at 1.88 Å, 1 Te at 1.95 Å (Fe–O–Te 102°) and 1 Sr at 2.54 Å"}, "shortest_distances_of_other_pairs_Å": {"Sr–Fe": 3.91}, "lowest_mixture_of_other_formulas": [{"formula": "SrTeO4", "space_group": "Pbcn", "share_of_atoms": 0.5, "formation_energy_eV_per_atom": -1.962, "structure_is_from": "the Materials Project"}, {"formula": "SrFe2O6", "space_group": "P-31m", "share_of_atoms": 0.25, "formation_energy_eV_per_atom": -1.781, "structure_is_by_analogy": true}, {"formula": "Fe2TeO6", "space_group": "P4_2/mnm", "share_of_atoms": 0.25, "formation_energy_eV_per_atom": -1.426, "structure_is_from": "the Materials Project"}], "energy_above_that_mixture_meV_per_atom": -15}, "structure": {"cell": {"a": 5.256, "b": 8.669, "c": 5.403, "beta": 91.94}, "sites": [["Sr", "2a", 0, 0, 0], ["Fe", "2b", 0, 0.6732, 0.5], ["Te", "2b", 0, 0.3341, 0.5], ["O", "4c", 0.1165, 0.5109, 0.6976], ["O", "4c", 0.1808, 0.1992, 0.7161], ["O", "4c", 0.1906, 0.8176, 0.6874]], "relaxed_in": "r²SCAN", "before_relaxation": {"source": "a calculated one from the Open Quantum Materials Database", "space_group": "C2", "cell": {"a": 5.224, "b": 8.789, "c": 5.281, "beta": 91.02}, "sites": [["Sr", "2a", 0, 0, 0], ["Fe", "2b", 0, 0.6694, 0.5], ["Te", "2b", 0, 0.3317, 0.5], ["O", "4c", 0.1151, 0.5056, 0.7055], ["O", "4c", 0.1843, 0.1965, 0.7187], ["O", "4c", 0.1893, 0.8133, 0.6992]]}}, "notes_on_the_results": {"notes": ["In r²SCAN+U the crystal comes out ferromagnetic instead.", "Through its 6 O, Sr shares corners with 6 Fe and 6 Te. Through its 6 O, Fe shares edges with 3 Te, and corners with 6 Sr. Through its 6 O, Te shares edges with 3 Fe, and corners with 6 Sr.", "The formation energy is relative to fcc Sr (ferromagnetic in r²SCAN, unlike the real metal; the moments lower that metal by about 8 meV per Sr atom), ferromagnetic bcc Fe, trigonal Te and O₂ molecules.", "No other structure of this formula was found to lie lower.", "Without a U, the gap in r²SCAN of a compound with moments on an open d shell can be several times too narrow."]}, "run_times": {"relaxation_and_ground_state": ["The learned potential PET-OMat, first guess at the structure, which DFT may not use (9 atoms): 8 s on 4 vCPUs (Intel Xeon).", "r²SCAN single point, 2 runs (9 atoms, spin-polarised): 12 s (72 k-points) and 37 s (384 k-points) on 4 vCPUs (Intel Xeon 6975P-C).", "r²SCAN single point (9 atoms, 300 k-points, spin-polarised): 9 s on 16 vCPUs (AMD EPYC).", "r²SCAN relaxation, 4 runs (9 atoms): from 16 s (144 k-points, 7 steps) to 76 s (300 k-points, 6 steps) on 4 vCPUs, summing to 3.1 min.", "r²SCAN single point, 5 runs (9 atoms, light settings): from 12 s (144 k-points) to 22 s (192 k-points, spin-polarised) on 4 vCPUs (Intel Xeon), summing to 92 s.", "r²SCAN single point, 6 runs (18 atoms, spin-polarised): from 8 s (72 k-points, light settings) to 26 s (96 k-points, light settings) on 16 vCPUs, summing to 1.7 min.", "r²SCAN single point with band energies (18 atoms, 192 k-points, bands at 274 k-points, spin-polarised): 2.1 min on 16 vCPUs (Intel Xeon).", "r²SCAN single point with band energies (18 atoms, 192 k-points, bands at 53 k-points, spin-polarised): 4 s on one H100 GPU.", "r²SCAN single point with band energies, 2 runs (18 atoms, spin-polarised): 54 s (60 k-points, bands at 15 k-points) and 3.4 min (192 k-points, bands at 30 k-points) on 4 vCPUs (Intel Xeon).", "r²SCAN+SOC single point with band energies (18 atoms, 60 k-points, bands at 15 k-points): 12 s on one H100 GPU.", "Together these used 1.7 vCPU-hours and 16 s of an H100."]}}